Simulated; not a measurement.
{"formula": "IrSe2F", "space_group": "P3m1", "property": "Mössbauer parameters", "of": {"nucleus": "193Ir"}, "method": {"name": "r²SCAN+rVV10", "program": "dft", "known_error": "These runs use's own PAW data, which differ from the ground state's."}, "notes": ["Spin–orbit coupling is left out, which can move the gradients at and beside Ir. In our tests it moved some heavy elements' by next to nothing, and Bi's in Bi₂Se₃ by over half.", "The remaining notes are on the crystal's structure and ground state.", "In our tests on compounds of Rh, Ir, Pd, Pt or Au with oxygen or a halogen, the gap in r²SCAN+rVV10 was typically 30 to 50% narrower than HSE06's, which may itself be too wide.", "With spin–orbit coupling a gap in r²SCAN+rVV10 is usually too narrow, so it needn't be nearer the real one than the gap without."], "values": {"sites": {"Ir": {"isomer_shift_mm_per_s": -0.29, "quadrupole_splitting_mm_per_s": 2.8, "Vzz_1e21_V_per_m2": 18.2, "asymmetry": 0, "Vzz_axis": "along c"}}}, "structure": {"cell": {"a": 3.787, "c": 6.425}, "sites": [["Ir", "1a", 0, 0, 0], ["Se", "1b", "1/3", "2/3", 0.1526], ["Se", "1c", "2/3", "1/3", 0.791], ["F", "1b", "1/3", "2/3", 0.4328]], "relaxed_in": "r²SCAN+rVV10", "starting_structure": "a calculated one from the Alexandria database"}, "ground_state": {"method": "r²SCAN+rVV10", "program": "dft", "energy_above_hull_meV_per_atom": 139, "magnetic_order": "none"}, "notes_on_the_results": {"notes": ["The parameters are for atoms at rest. Velocities are for the γ ray of 73 keV. The splitting has the sign of eQVzz, for the ground level's tabulated quadrupole moment Q of +751 mb (Stone, IAEA, INDC(NDS)-0833, 2021).", "By Löwdin's projections in the DFT code, Ir's d orbitals hold 7.93 electrons, and dxy + dx²−y² − (dxz + dyz)/2 − dz² is −0.03, with z along the axis of Vzz. These counts move charge from anions to cations, so they compare only between sites with like neighbours, and to about 0.03 electron. A positive imbalance makes Vzz more positive, but uneven p orbitals, which aren't counted, often outweigh it.", "The isomer shift is against Ir metal, from the density at the nucleus by a straight line that is fitted to the measured shifts of 7 sites. So few sites make the known error itself unsure, and five of them are complex ions, which we calculated in salts of our own choice."]}, "run_times": {"this_property": ["r²SCAN+rVV10 single point with electric field gradients (4 atoms, 576 k-points): 15 s on 4 vCPUs (Intel Xeon).", "r²SCAN+rVV10 single point (4 atoms, 576 k-points): 12 s on 4 vCPUs (AMD EPYC).", "Together these used 1.8 vCPU-minutes."]}}